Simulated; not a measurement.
{"formula": "BiSb3Te6", "space_group": "P2_1/m", "property": "electric field gradients and quadrupole couplings", "method": {"name": "r²SCAN+rVV10", "program": "dft", "known_error": "In our tests on 74 crystals, 83 quadrupole couplings of various elements lay typically 10% from the measured ones, and within 25% four times in five, though small ones can be far off."}, "notes": ["The gradients are for atoms at rest. Vzz is the tensor's principal value of largest size. A coupling is the size of eQVzz/h, for the isotope's tabulated quadrupole moment Q (Stone, IAEA, INDC(NDS)-0833, 2021, and for Bi arXiv:2503.19488). A site's number counts its element's sites in the structure's order. The gradients are calculated with harder PAW data than usual, which can change the gradients at elements other than Bi by about a tenth.", "Spin–orbit coupling is left out, which can move the gradients at and beside Bi, Sb and Te. In our tests it moved some heavy elements' by next to nothing, and Bi's in Bi₂Se₃ by over half.", "The remaining notes are on the crystal's structure and ground state.", "Without spin–orbit coupling, the gap in r²SCAN+rVV10 of a compound of Pb, Bi or Po can be far wider than the real one, as it is in PbTe and Bi₂Te₃.", "With spin–orbit coupling a gap in r²SCAN+rVV10 is usually too narrow, so it needn't be nearer the real one than the gap without."], "caution": "Some of these results are doubtful; see the notes after them.", "structure": {"cell": {"a": 12.607, "b": 4.279, "c": 13.454, "beta": 106.85}, "sites": [["Bi", "2e", 0.1698, 0.25, 0.4765], ["Sb", "2e", 0.3565, 0.25, 0.9419], ["Sb", "2e", 0.5819, 0.25, 0.6393], ["Sb", "2e", 0.9349, 0.25, 0.1613], ["Te", "2e", 0.1313, 0.25, 0.9904], ["Te", "2e", 0.2493, 0.25, 0.2864], ["Te", "2e", 0.5726, 0.25, 0.8914], ["Te", "2e", 0.6163, 0.25, 0.4386], ["Te", "2e", 0.7408, 0.25, 0.226], ["Te", "2e", 0.9927, 0.25, 0.6297]], "relaxed_in": "r²SCAN+rVV10", "starting_structure": "a calculated one from the Alexandria database"}, "values": {"sites": {"Bi": {"Vzz_1e21_V_per_m2": 13.7, "asymmetry": 0.56, "Vzz_axis": "at 47° to its shortest bond (to Te)", "isotope": "209Bi", "quadrupole_coupling_size_MHz": 140, "highest_NQR_line_MHz": 22.7}, "Sb1": {"Vzz_1e21_V_per_m2": 3.6, "asymmetry": 0.27, "isotope": "121Sb", "quadrupole_coupling_size_MHz": 47.3, "highest_NQR_line_MHz": 14.0}, "Sb2": {"Vzz_1e21_V_per_m2": -9.32, "asymmetry": 0.21, "isotope": "121Sb", "quadrupole_coupling_size_MHz": 122, "highest_NQR_line_MHz": 36.4}, "Sb3": {"Vzz_1e21_V_per_m2": -17.3, "asymmetry": 0.1, "isotope": "121Sb", "quadrupole_coupling_size_MHz": 227, "highest_NQR_line_MHz": 68.0}, "Te1": {"Vzz_1e21_V_per_m2": -28.8, "asymmetry": 0.55}, "Te2": {"Vzz_1e21_V_per_m2": -10.3, "asymmetry": 0.36}, "Te3": {"Vzz_1e21_V_per_m2": 9.59, "asymmetry": 0.16}, "Te4": {"Vzz_1e21_V_per_m2": 22.1, "asymmetry": 0.89}, "Te5": {"Vzz_1e21_V_per_m2": 31.4, "asymmetry": 0.22}, "Te6": {"Vzz_1e21_V_per_m2": -30.2, "asymmetry": 0.02}}}, "ground_state": {"method": "r²SCAN+rVV10", "program": "dft", "energy_above_hull_meV_per_atom": 38, "magnetic_order": "none"}, "notes_on_the_results": {"notes": ["By Löwdin's projections, Bi's p orbital along the axis of Vzz holds 0.85 electrons, and the two across it 0.89 each on average. These counts move charge from anions to cations, so they compare only between sites with like neighbours, and to about 0.03 electron. In our tests an imbalance of under 0.2 electron followed the gradient poorly.", "Where the asymmetry is near 1, Vzz's sign and axis say little.", "The remaining notes are on the crystal's structure and ground state.", "The crystal lies 38 meV per atom above another structure of this formula, one from the Materials Project in space group Cm."]}, "run_times": {"this_property": ["r²SCAN+rVV10 single point with electric field gradients (20 atoms, 56 k-points, 800 eV cutoff): 53 s on 16 vCPUs (AMD EPYC).", "r²SCAN+rVV10 single point (20 atoms, 56 k-points): 26 s on 16 vCPUs (AMD EPYC).", "Together these used 21 vCPU-minutes."]}}